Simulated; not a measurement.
{"material": "amorphous SiO₂/largely crystalline HfO₂ with an oxide layer of 50% Hg and 50% Sc", "family": "dipole layers between amorphous silica and largely crystalline hafnia", "design": {"dopant": "Sc", "codopant": "Hg", "share": 50}, "added_cations_1e14_per_cm2": {"Hg": 3.63, "Sc": 3.63}, "method": "Learned potentials made this structure. NEP89 quenched the two films, and PET-MAD relaxed them, and then, with every mass set to 25 u, melted the middle of the stack at 5000 K, held it at 3200 K for 4.5 ps, cooled it to 1400 K in 9 ps and then to 100 K, and relaxed it. r²SCAN at 500 eV (PAW, Γ point, dipole correction) then relaxed it for up to 12 steps, towards 0.12 eV/Å. Atoms tagged 0 stayed where the potentials put them, and those tagged 2 moved as one body. The undoped stacks' and crystalline oxides' values were calculated beforehand in the DFT code, with the same PAW files. A threshold shift is the vacuum step of a blank, which is the same stack with a layer of HfO₂, less this stack's.", "check_against_measurements": "This method missed its check: for six elements, differences between mean shifts were 0.32 V off, where 0.25 was allowed and predicting no change gives 0.44. That supports a large change's direction, and not its size. The other quantities are unchecked. No measured shift was compared for Hg. Measured with Sc alone, in other stacks: −0.05 V for a whole film of its oxide, with fixed charge taken out (Adachi et al., ECS Transactions 11(4), 157, 2007).", "limits": "There is no silicon channel, gate metal or fixed charge, and the layer was put at the interface by hand. The potentials have no explicit long-range electrostatics. PET-MAD's energies favour large dipoles more than r²SCAN's do, so it probably exaggerates differences between layers. The slab's free faces can set its gap. The melt's height is fixed by an assumed volume for each oxide, which the added thickness mostly repeats.", "note": "This is one small glass. Its step scatters from glass to glass by 0.6 to 1.2 V, depending on the layer, so only the mean of many is a prediction. A state's shares are as the DFT code divides it among the atoms, and another division would give other shares.", "zero_of_the_shifts": "The blank only adds HfO₂ to HfO₂, which should shift nothing, yet its vacuum step lies 0.26 ± 0.05 V from that of the stack with no layer, for an unknown cause. So the zero of these shifts is unsure by about that much, and those from the blank were mostly more negative than the measured ones.", "r2SCAN": {"vacuum_step_hafnia_less_silica_eV": -1.256, "slab_gap_eV": 0.974, "highest_filled_state_shares": {"O": 0.95, "Si": 0.0, "Hf": 0.04, "Hg": 0.0, "Sc": 0.0}, "lowest_empty_state_shares": {"O": 0.48, "Si": 0.01, "Hf": 0.04, "Hg": 0.47, "Sc": 0.0}, "threshold_shift_V": -1.129, "largest_force_left_eV_per_angstrom": 0.622, "dopants": {"Hg": {"effective_coordination_number": 2.86, "oxygen_bond_angstrom": 2.174, "share_of_its_oxygens_on_Si": 0.38, "share_of_its_oxygens_on_Hf": 0.77}, "Sc": {"effective_coordination_number": 4.9, "oxygen_bond_angstrom": 2.059, "share_of_its_oxygens_on_Si": 0.63, "share_of_its_oxygens_on_Hf": 0.58}}, "Si_O_Si_bridges": 39, "oxygens_on_one_Si": 18, "O_O_bonds": 0}, "structure_from_the_learned_potentials": {"cell_angstrom": [10.5, 10.5, 29.0], "elements": "O Si Si Si O O O Si O O O Si Si O Si O Si Si Si O Si O O Si O O O Si Si O O O O O Si O O Si O O Si O O O O Si O O Si O O O O Si O Si O O O Si Si O O Si O O O O O O O O Hf O O Hf O O O O Hf O O Hf Hf O Hf O O O Hf O Hf O O O O O Hf O Hf O O O Hf O O Hf O O Hf Hf O O Hf O O O O Hf Hf O O O O Hf O Hf O O Hf O O O Hf O O O Hf O Hf O O Hf O O O O O Hg Hg O Hg O Sc O Sc Hg O Sc Sc O", "tags": "111000111110010001101110010110011100010110000011001010110000011100100001212122111212211222111112212121112212111121222211221111222212112222221121111111111111111111", "positions_angstrom": [[7.407, 1.713, 15.443], [4.717, 3.053, 13.772], [6.722, 6.96, 9.195], [1.159, 3.825, 6.021], [6.919, 7.622, 6.037], [6.469, 1.469, 6.258], [9.954, 4.346, 9.993], [3.801, 4.495, 11.309], [6.656, 6.933, 13.017], [7.586, 0.362, 11.128], [1.661, 10.317, 10.494], [8.874, 3.632, 6.346], [10.361, 4.846, 8.522], [9.003, 1.528, 12.934], [3.841, 4.795, 5.825], [1.033, 4.197, 7.608], [7.846, 0.888, 6.935], [8.237, 1.268, 9.957], [3.137, 9.652, 10.187], [4.77, 3.497, 5.426], [8.379, 4.367, 10.489], [9.844, 0.988, 10.036], [9.697, 7.628, 14.506], [8.081, 8.376, 6.92], [1.217, 0.791, 8.258], [6.178, 3.64, 13.682], [1.856, 8.238, 7.438], [10.337, 8.262, 13.124], [0.47, 0.008, 9.431], [8.982, 2.022, 6.64], [10.392, 9.069, 8.89], [8.37, 4.527, 12.11], [5.199, 5.325, 11.412], [6.027, 7.599, 10.516], [2.26, 1.358, 7.155], [3.602, 4.779, 7.424], [3.718, 9.927, 8.648], [8.297, 0.08, 12.578], [2.317, 4.683, 5.232], [7.856, 2.85, 10.121], [7.983, 1.872, 16.972], [7.567, 8.204, 8.48], [1.594, 2.268, 6.006], [10.159, 4.002, 5.395], [4.715, 6.122, 5.503], [6.066, 3.047, 6.309], [4.888, 1.407, 13.488], [2.884, 8.083, 10.266], [0.318, 7.854, 7.914], [0.245, 6.421, 8.687], [4.176, 9.743, 14.1], [8.157, 9.908, 6.379], [2.377, 0.593, 17.523], [4.162, 3.597, 8.366], [4.003, 3.683, 9.929], [5.465, 6.861, 11.864], [7.372, 3.883, 5.784], [3.384, 2.216, 7.967], [7.768, 0.681, 8.521], [3.17, 9.232, 7.272], [5.41, 7.195, 6.513], [2.447, 5.312, 11.278], [7.583, 5.638, 9.74], [3.741, 0.345, 12.9], [5.585, 6.609, 8.028], [2.811, 0.039, 6.378], [4.046, 10.313, 11.397], [9.612, 7.793, 6.793], [8.996, 4.578, 7.669], [4.389, 8.449, 6.581], [5.712, 3.369, 7.881], [6.712, 5.154, 20.15], [4.152, 0.032, 23.339], [4.112, 7.356, 12.577], [5.625, 0.033, 21.954], [2.326, 0.085, 19.481], [2.86, 8.79, 23.711], [8.145, 7.031, 21.76], [7.478, 0.58, 17.836], [6.579, 8.655, 19.722], [3.396, 2.214, 16.795], [8.148, 3.532, 21.761], [10.356, 0.101, 14.908], [4.152, 3.533, 23.342], [6.737, 5.285, 22.246], [6.201, 5.948, 17.694], [0.469, 1.505, 13.842], [5.62, 7.034, 21.952], [0.053, 1.782, 23.762], [0.053, 8.784, 23.764], [5.799, 9.924, 18.266], [4.362, 2.985, 18.572], [6.191, 3.412, 19.283], [6.714, 1.822, 20.158], [1.515, 5.28, 20.136], [2.899, 0.034, 21.753], [5.3, 8.781, 23.767], [1.736, 8.739, 20.129], [9.404, 3.532, 23.342], [5.916, 9.093, 16.41], [1.486, 5.287, 22.24], [9.598, 2.052, 16.988], [8.768, 7.197, 17.072], [1.035, 5.524, 15.426], [1.49, 1.784, 22.239], [0.368, 7.036, 21.949], [4.02, 3.275, 15.212], [6.74, 1.783, 22.247], [1.549, 2.029, 15.617], [4.176, 7.913, 18.714], [5.944, 0.07, 15.104], [7.949, 5.433, 16.876], [5.624, 3.534, 21.955], [4.041, 5.465, 19.641], [1.489, 8.785, 22.237], [0.374, 0.034, 21.948], [0.051, 5.284, 23.765], [5.298, 5.284, 23.768], [1.699, 6.663, 17.758], [0.478, 3.788, 16.222], [9.402, 7.033, 23.342], [8.15, 0.027, 21.761], [2.261, 0.91, 13.102], [8.094, 5.114, 14.93], [4.28, 0.106, 19.245], [2.7, 3.77, 19.592], [2.897, 3.535, 21.758], [9.407, 0.03, 23.341], [8.111, 5.285, 23.715], [8.113, 1.785, 23.716], [0.106, 7.041, 16.388], [2.857, 5.289, 23.711], [7.356, 3.302, 17.617], [1.843, 1.935, 20.115], [6.738, 8.783, 22.245], [2.893, 7.042, 21.756], [0.372, 3.535, 21.949], [2.861, 1.786, 23.71], [4.149, 7.035, 23.34], [5.301, 1.783, 23.768], [2.552, 6.988, 19.518], [2.022, 3.601, 17.67], [8.111, 8.782, 23.718], [5.713, 6.793, 19.38], [0.212, 10.461, 18.724], [7.198, 10.089, 13.628], [1.01, 8.849, 16.466], [10.084, 6.995, 12.121], [1.43, 8.481, 13.186], [3.349, 6.351, 16.371], [9.092, 0.049, 19.873], [4.973, 0.988, 16.632], [2.545, 9.145, 15.202], [3.73, 3.487, 12.572], [8.56, 6.224, 13.261], [10.103, 3.267, 14.437], [0.469, 0.428, 16.79], [5.289, 6.736, 14.768], [9.78, 4.863, 17.367], [8.077, 3.188, 13.861], [2.21, 7.152, 11.808], [9.533, 9.531, 12.48]]}, "structure_after_r2SCAN": {"cell_angstrom": [10.5, 10.5, 29.0], "elements": "O Si Si Si O O O Si O O O Si Si O Si O Si Si Si O Si O O Si O O O Si Si O O O O O Si O O Si O O Si O O O O Si O O Si O O O O Si O Si O O O Si Si O O Si O O O O O O O O Hf O O Hf O O O O Hf O O Hf Hf O Hf O O O Hf O Hf O O O O O Hf O Hf O O O Hf O O Hf O O Hf Hf O O Hf O O O O Hf Hf O O O O Hf O Hf O O Hf O O O Hf O O O Hf O Hf O O Hf O O O O O Hg Hg O Hg O Sc O Sc Hg O Sc Sc O", "tags": "111000111110010001101110010110011100010110000011001010110000011100100001212122111212211222111112212121112212111121222211221111222212112222221121111111111111111111", "positions_angstrom": [[7.351, 1.961, 15.261], [4.716, 3.254, 13.743], [6.708, 6.979, 9.181], [1.159, 3.825, 6.021], [6.919, 7.622, 6.037], [6.469, 1.469, 6.258], [9.967, 4.34, 9.99], [3.794, 4.575, 11.27], [6.89, 7.011, 12.893], [7.542, 0.379, 11.088], [1.674, 10.236, 10.477], [8.874, 3.632, 6.346], [10.361, 4.846, 8.522], [8.971, 1.576, 12.833], [3.841, 4.795, 5.825], [1.033, 4.197, 7.608], [7.846, 0.888, 6.935], [8.246, 1.276, 9.933], [3.208, 9.699, 10.21], [4.77, 3.497, 5.426], [8.375, 4.38, 10.413], [9.851, 0.972, 10.049], [9.763, 7.688, 14.407], [8.081, 8.376, 6.92], [1.217, 0.791, 8.258], [6.165, 3.818, 13.595], [1.856, 8.238, 7.438], [10.43, 8.389, 13.073], [0.481, -0.002, 9.421], [8.982, 2.022, 6.64], [10.392, 9.069, 8.89], [8.394, 4.586, 12.03], [5.194, 5.386, 11.397], [6.005, 7.626, 10.503], [2.26, 1.358, 7.155], [3.602, 4.779, 7.424], [3.718, 9.927, 8.648], [8.287, 0.115, 12.509], [2.317, 4.683, 5.232], [7.859, 2.858, 10.095], [7.908, 2.035, 16.81], [7.567, 8.204, 8.48], [1.594, 2.268, 6.006], [10.159, 4.002, 5.395], [4.715, 6.122, 5.503], [6.066, 3.047, 6.309], [4.852, 1.581, 13.544], [3.147, 8.123, 10.496], [0.318, 7.854, 7.914], [0.245, 6.421, 8.687], [4.13, 9.916, 14.092], [8.157, 9.908, 6.379], [2.268, 0.683, 17.344], [4.162, 3.597, 8.366], [3.985, 3.716, 9.931], [5.604, 6.866, 11.895], [7.372, 3.883, 5.784], [3.384, 2.216, 7.967], [7.768, 0.681, 8.521], [3.17, 9.232, 7.272], [5.41, 7.195, 6.513], [2.454, 5.412, 11.273], [7.578, 5.657, 9.716], [3.727, 0.494, 12.871], [5.585, 6.609, 8.028], [2.811, 0.039, 6.378], [4.096, 10.492, 11.376], [9.612, 7.793, 6.793], [8.996, 4.578, 7.669], [4.389, 8.449, 6.581], [5.712, 3.369, 7.881], [6.635, 5.326, 19.794], [3.995, 0.168, 23.087], [4.34, 7.314, 12.891], [5.467, 0.169, 21.702], [2.168, 0.226, 19.32], [2.702, 8.925, 23.459], [7.987, 7.167, 21.508], [7.313, 0.666, 17.471], [6.466, 8.779, 19.486], [3.29, 2.275, 16.687], [7.99, 3.668, 21.509], [10.334, 0.22, 14.724], [3.995, 3.668, 23.09], [6.579, 5.421, 21.994], [5.9, 6.146, 17.172], [0.458, 1.636, 13.672], [5.462, 7.169, 21.7], [-0.104, 1.918, 23.51], [-0.105, 8.919, 23.512], [5.584, 10.034, 18.151], [4.267, 3.13, 18.396], [6.095, 3.497, 19.138], [6.589, 1.845, 19.882], [1.42, 5.446, 19.866], [2.742, 0.169, 21.501], [5.143, 8.917, 23.515], [1.587, 8.861, 19.862], [9.247, 3.668, 23.09], [5.829, 9.129, 16.164], [1.328, 5.422, 21.988], [9.52, 2.229, 16.786], [8.654, 7.312, 16.875], [1.166, 5.61, 15.219], [1.332, 1.92, 21.987], [0.211, 7.171, 21.697], [4.044, 3.579, 15.212], [6.582, 1.918, 21.995], [1.519, 2.155, 15.442], [4.123, 8.156, 18.46], [6.009, 0.336, 15.024], [7.848, 5.558, 16.684], [5.467, 3.669, 21.703], [3.969, 5.65, 19.374], [1.331, 8.921, 21.986], [0.216, 0.17, 21.696], [-0.107, 5.42, 23.513], [5.14, 5.42, 23.516], [1.79, 6.751, 17.47], [0.405, 3.879, 16.019], [9.245, 7.169, 23.09], [7.993, 0.162, 21.509], [2.261, 1.081, 12.977], [8.151, 5.196, 14.795], [4.138, 0.301, 19.102], [2.583, 3.919, 19.408], [2.74, 3.671, 21.506], [9.25, 0.166, 23.089], [7.953, 5.421, 23.463], [7.956, 1.921, 23.464], [0.065, 7.106, 16.27], [2.7, 5.424, 23.459], [7.293, 3.454, 17.475], [1.689, 2.099, 19.856], [6.58, 8.919, 21.993], [2.735, 7.178, 21.504], [0.214, 3.671, 21.697], [2.703, 1.921, 23.458], [3.992, 7.17, 23.088], [5.143, 1.918, 23.516], [2.491, 7.159, 19.276], [1.97, 3.758, 17.442], [7.953, 8.918, 23.466], [5.604, 6.925, 19.035], [0.069, 10.657, 18.543], [7.183, 10.154, 13.583], [0.882, 8.947, 16.407], [10.393, 7.071, 12.077], [1.507, 8.684, 13.186], [3.32, 5.67, 16.142], [8.953, 0.12, 19.677], [4.862, 1.073, 16.518], [2.512, 9.3, 15.256], [3.685, 3.609, 12.574], [8.714, 6.277, 13.123], [10.101, 3.408, 14.224], [0.349, 0.523, 16.622], [5.389, 7.691, 14.692], [9.771, 5.083, 17.095], [8.066, 3.305, 13.684], [2.173, 7.208, 11.878], [9.484, 9.524, 12.382]]}, "run_times": ["melt and quench of 2 cells with the learned potential PET-MAD, 64 runs (162 atoms): 2,800 to 8,957 s each on 4 vCPUs (AMD EPYC, Intel Xeon).", "r²SCAN relaxation, 122 runs (162 atoms): 133 to 1,452 s each on 16 vCPUs (AMD EPYC, Intel Xeon).", "HSE06 single point, 2 runs (162 atoms): 422 to 810 s each on 16 vCPUs (AMD EPYC, Intel Xeon)."]}